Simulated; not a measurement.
{"formula": "Ca2BiF", "space_group": "P2_1/c", "property": "infrared spectrum", "method": {"name": "r²SCAN+rVV10, from the harmonic vibrations at Γ and the Born charges, with the response to a field in r²SCAN", "program": "dft", "known_error": "In our tests of r²SCAN on 200 measured infrared and Raman lines of 41 crystals, half of the frequencies were within 1.6% and nine in ten within 7%, soft ones worst, but no intensity was compared with a measurement."}, "notes": ["By symmetry, the optical modes are 12Ag + 12Bg, seen in Raman spectra alone; and 11Au + 10Bu, seen in infrared spectra alone.", "Only a few kinds of bond are examined in naming a mode's motion, so it may also stretch others.", "The lines are at their harmonic, transverse frequencies. Stability away from Γ wasn't calculated. Intensities are areas, averaged over directions and for a mole of the formula as it's written. A relative one has the largest as 100, and is null where symmetry forbids the line. Brackets give the direction of the field that is absorbed. Only the main shares of the kinetic energy are given.", "The values leave out spin–orbit coupling.", "The remaining notes are on the crystal's structure and ground state.", "Without spin–orbit coupling, the gap in r²SCAN+rVV10 of a compound of Pb, Bi or Po can be far wider than the real one, as it is in PbTe and Bi₂Te₃.", "With spin–orbit coupling a gap in r²SCAN+rVV10 is usually too narrow, so it needn't be nearer the real one than the gap without."], "caution": "Some of these results are doubtful; see the notes after them.", "structure": {"cell": {"a": 9.001, "b": 6.67, "c": 7.064, "beta": 101.91}, "sites": [["Ca", "4e", 0.0428, 0.2398, 0.3807], ["Ca", "4e", 0.3574, 0.5064, 0.2185], ["Bi", "4e", 0.2821, 0.5113, 0.688], ["F", "4e", 0.0993, 0.0449, 0.6561]], "relaxed_in": "r²SCAN+rVV10", "starting_structure": "a calculated one from the Alexandria database"}, "values": {"infrared_active_lines": 21, "strongest_line_cm-1": 281, "its_intensity_km_per_mol": 256, "total_intensity_km_per_mol": 1525, "highest_polar_longitudinal_frequency_cm-1": 370, "lines": [{"frequency_cm-1": 38, "symmetry": "Ag", "relative_intensity": null, "raman_active": true, "kinetic_energy": "Bi 91%"}, {"frequency_cm-1": 55, "symmetry": "Bg", "relative_intensity": null, "raman_active": true, "kinetic_energy": "Bi 91%"}, {"frequency_cm-1": 56, "symmetry": "Au (∥ b)", "relative_intensity": 0, "raman_active": false, "kinetic_energy": "Ca 75%, Bi 25%"}, {"frequency_cm-1": 59, "symmetry": "Au (∥ b)", "relative_intensity": 0, "raman_active": false, "kinetic_energy": "Bi 76%, Ca 23%"}, {"frequency_cm-1": 61, "symmetry": "Ag", "relative_intensity": null, "raman_active": true, "kinetic_energy": "Bi 85%"}, {"frequency_cm-1": 62, "symmetry": "Bg", "relative_intensity": null, "raman_active": true, "kinetic_energy": "Bi 95%"}, {"frequency_cm-1": 67, "symmetry": "Bg", "relative_intensity": null, "raman_active": true, "kinetic_energy": "Bi 80%, Ca 18%"}, {"frequency_cm-1": 68, "symmetry": "Bu (⊥ b)", "relative_intensity": 56, "raman_active": false, "kinetic_energy": "Ca 74%, Bi 26%"}, {"frequency_cm-1": 71, "symmetry": "Bu (⊥ b)", "relative_intensity": 9, "raman_active": false, "kinetic_energy": "Bi 86%"}, {"frequency_cm-1": 72, "symmetry": "Au (∥ b)", "relative_intensity": 1, "raman_active": false, "kinetic_energy": "Bi 88%"}, {"frequency_cm-1": 89, "symmetry": "Ag", "relative_intensity": null, "raman_active": true, "kinetic_energy": "Ca 93%"}, {"frequency_cm-1": 91, "symmetry": "Ag", "relative_intensity": null, "raman_active": true, "kinetic_energy": "Bi 91%"}, {"frequency_cm-1": 93, "symmetry": "Bg", "relative_intensity": null, "raman_active": true, "kinetic_energy": "Ca 87%"}, {"frequency_cm-1": 102, "symmetry": "Bu (⊥ b)", "relative_intensity": 3, "raman_active": false, "kinetic_energy": "Ca 66%, F 20%"}, {"frequency_cm-1": 108, "symmetry": "Ag", "relative_intensity": null, "raman_active": true, "kinetic_energy": "Ca 85%"}, {"frequency_cm-1": 121, "symmetry": "Au (∥ b)", "relative_intensity": 55, "raman_active": false, "kinetic_energy": "Ca 76%, Bi 22%"}, {"frequency_cm-1": 126, "symmetry": "Au (∥ b)", "relative_intensity": 0, "raman_active": false, "kinetic_energy": "Ca 67%, F 16%, Bi 16%"}, {"frequency_cm-1": 134, "symmetry": "Ag", "relative_intensity": null, "raman_active": true, "kinetic_energy": "Ca 82%"}, {"frequency_cm-1": 134, "symmetry": "Bu (⊥ b)", "relative_intensity": 22, "raman_active": false, "kinetic_energy": "Ca 73%, Bi 18%"}, {"frequency_cm-1": 138, "symmetry": "Bg", "relative_intensity": null, "raman_active": true, "kinetic_energy": "Ca 88%"}, {"frequency_cm-1": 143, "symmetry": "Au (∥ b)", "relative_intensity": 12, "raman_active": false, "kinetic_energy": "Ca 84%, F 15%"}, {"frequency_cm-1": 151, "symmetry": "Bu (⊥ b)", "relative_intensity": 25, "raman_active": false, "kinetic_energy": "Ca 77%, Bi 19%"}, {"frequency_cm-1": 153, "symmetry": "Bg", "relative_intensity": null, "raman_active": true, "kinetic_energy": "Ca 85%"}, {"frequency_cm-1": 160, "symmetry": "Ag", "relative_intensity": null, "raman_active": true, "kinetic_energy": "Ca 90%"}, {"frequency_cm-1": 170, "symmetry": "Bg", "relative_intensity": null, "raman_active": true, "kinetic_energy": "Ca 75%, F 22%"}, {"frequency_cm-1": 175, "symmetry": "Bu (⊥ b)", "relative_intensity": 39, "raman_active": false, "kinetic_energy": "Ca 81%, F 18%"}, {"frequency_cm-1": 180, "symmetry": "Ag", "relative_intensity": null, "raman_active": true, "kinetic_energy": "Ca 78%, F 22%"}, {"frequency_cm-1": 185, "symmetry": "Au (∥ b)", "relative_intensity": 16, "raman_active": false, "kinetic_energy": "Ca 83%"}, {"frequency_cm-1": 193, "symmetry": "Ag", "relative_intensity": null, "raman_active": true, "kinetic_energy": "Ca 81%, F 18%"}, {"frequency_cm-1": 223, "symmetry": "Bg", "relative_intensity": null, "raman_active": true, "kinetic_energy": "Ca 90%"}, {"frequency_cm-1": 246, "symmetry": "Au (∥ b)", "relative_intensity": 23, "raman_active": false, "kinetic_energy": "Ca 64%, F 35%"}, {"frequency_cm-1": 255, "symmetry": "Bu (⊥ b)", "relative_intensity": 4, "raman_active": false, "kinetic_energy": "Ca 92%"}, {"frequency_cm-1": 268, "symmetry": "Bg", "relative_intensity": null, "raman_active": true, "kinetic_energy": "F 55%, Ca 44%", "motion": "stretches Ca–F"}, {"frequency_cm-1": 270, "symmetry": "Au (∥ b)", "relative_intensity": 4, "raman_active": false, "kinetic_energy": "F 71%, Ca 29%", "motion": "stretches Ca–F"}, {"frequency_cm-1": 281, "symmetry": "Bg", "relative_intensity": null, "raman_active": true, "kinetic_energy": "F 85%", "motion": "stretches Ca–F"}, {"frequency_cm-1": 281, "symmetry": "Bu (⊥ b)", "relative_intensity": 100, "raman_active": false, "kinetic_energy": "F 74%, Ca 26%", "motion": "stretches Ca–F"}, {"frequency_cm-1": 283, "symmetry": "Ag", "relative_intensity": null, "raman_active": true, "kinetic_energy": "F 85%, Ca 15%", "motion": "stretches Ca–F"}, {"frequency_cm-1": 293, "symmetry": "Au (∥ b)", "relative_intensity": 0, "raman_active": false, "kinetic_energy": "F 75%, Ca 25%", "motion": "stretches Ca–F"}, {"frequency_cm-1": 297, "symmetry": "Ag", "relative_intensity": null, "raman_active": true, "kinetic_energy": "F 69%, Ca 31%", "motion": "stretches Ca–F"}, {"frequency_cm-1": 301, "symmetry": "Bu (⊥ b)", "relative_intensity": 62, "raman_active": false, "kinetic_energy": "F 83%, Ca 17%", "motion": "stretches Ca–F"}, {"frequency_cm-1": 333, "symmetry": "Bu (⊥ b)", "relative_intensity": 72, "raman_active": false, "kinetic_energy": "F 71%, Ca 29%", "motion": "stretches Ca–F"}, {"frequency_cm-1": 334, "symmetry": "Bg", "relative_intensity": null, "raman_active": true, "kinetic_energy": "Ca 73%, F 27%", "motion": "stretches Ca–F"}, {"frequency_cm-1": 345, "symmetry": "Au (∥ b)", "relative_intensity": 93, "raman_active": false, "kinetic_energy": "F 61%, Ca 39%", "motion": "stretches Ca–F"}, {"frequency_cm-1": 369, "symmetry": "Ag", "relative_intensity": null, "raman_active": true, "kinetic_energy": "F 85%, Ca 15%", "motion": "stretches Ca–F"}, {"frequency_cm-1": 369, "symmetry": "Bg", "relative_intensity": null, "raman_active": true, "kinetic_energy": "F 86%", "motion": "stretches Ca–F"}]}, "ground_state": {"method": "r²SCAN+rVV10", "program": "dft", "energy_above_hull_meV_per_atom": 18, "magnetic_order": "none"}, "notes_on_the_results": {"notes": ["The second strongest line, at 345 cm⁻¹, is 93% as strong as the strongest, so a small error could make them change places.", "The Born charges, as means over directions and each element's atoms, are 2.36 for Ca, −2.80 for Bi and −1.93 for F. A line's dipole needn't follow from the mean Born charges, since their principal values run from 1.87 to 2.90 for Ca."]}, "run_times": {"this_property": ["r²SCAN+rVV10 finite-difference Γ-point phonons with their ground state (16 atoms, 60 k-points): 5.7 min on 16 vCPUs (Intel Xeon).", "r²SCAN DFPT permittivity and Born charges with their ground state (16 atoms, 60 k-points, further k-points of its own for the field's response): 2.4 min on 16 vCPUs (AMD EPYC).", "Together these used 2.2 vCPU-hours."]}}